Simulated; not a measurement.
{"formula": "RbAgIrF6", "space_group": "C2", "property": "a calculation that gave no result", "of": {"calculation": "magnetocrystalline anisotropy", "settings": {"functional": "r2SCAN", "self-consistent": false}}, "method": {"name": "magnetocrystalline anisotropy, for the crystal as relaxed in r²SCAN", "program": "dft"}, "notes": ["The remaining notes are on the crystal's structure and ground state.", "With spin–orbit coupling a gap in r²SCAN is usually too narrow, so it needn't be nearer the real one than the gap without.", "The magnetic orders were compared without spin–orbit coupling, which is strong on Ir, and can change which is lowest.", "r²SCAN can choose the wrong magnetic order, or give one to a crystal that really has none."], "caution": "The crystal's structure or ground state is in some doubt; see the notes after the results.", "structure": {"cell": {"a": 6.161, "b": 10.171, "c": 5.539, "beta": 90.59}, "sites": [["Rb", "2a", 0, 0, 0], ["Ag", "2b", 0, 0.6812, 0.5], ["Ir", "2b", 0, 0.3367, 0.5], ["F", "4c", 0.1346, 0.4744, 0.6891], ["F", "4c", 0.1413, 0.203, 0.692], ["F", "4c", 0.2368, 0.8337, 0.7032]], "relaxed_in": "r²SCAN", "starting_structure": "a calculated one from the Alexandria database"}, "ground_state": {"method": "r²SCAN", "program": "dft", "energy_above_hull_meV_per_atom": 27, "magnetic_order": "ferromagnetic"}, "notes_on_the_results": {"notes": ["The anisotropy is not settled, since second variation couldn't be solved, and self-consistent runs alone aren't made for an order of so low a symmetry. The finest k-mesh has 45 points, with a smearing of 0.05 eV.", "The remaining notes are on the crystal's structure and ground state.", "The crystal's relaxation began in space group P312 with 9 atoms in the primitive cell, and didn't keep that symmetry.", "Without a U, the gap in r²SCAN of a compound with moments on an open d shell can be several times too narrow.", "Spin–orbit coupling takes the ground state's largest spin moment from 0.51 to 0.35 μB."]}, "run_times": {"this_calculation": ["r²SCAN single point with force-theorem magnetic anisotropy, stopped by an error (18 atoms, 45 k-points, spin-polarised): 2.3 min on 16 vCPUs (Intel Xeon).", "r²SCAN single point (18 atoms, 45 k-points, spin-polarised): 59 s on 16 vCPUs (Intel Xeon).", "pymatgen, Ewald sums of magnetic dipoles: 1 s on 4 vCPUs (AMD EPYC).", "Together these used 52 vCPU-minutes."]}}